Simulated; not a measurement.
{"formula": "Bi2S3", "space_group": "C2/m", "property": "surface energy and band edges", "of": {"face": "(0 0 1)", "terminations": ["Bi, with S at 0.60 Å beneath it as cut", "S, with Bi at 0.09 Å beneath it as cut"]}, "method": {"name": "r²SCAN+rVV10 on a slab, with HSE06 for the band edges that are marked so", "program": "dft", "known_error": "We haven't tested such a face's values against measurement."}, "notes": ["The cut breaks 14.3 Bi–S (2.89 to 3.07 Å) bonds per nm², for the two new faces together.", "The slab's two sides differ, so its energy and stress are their means, and any pair of numbers is in the order of the terminations.", "The slab is bare and stoichiometric. A learned potential (PET-OMat) chose its cut and starting positions, from which r²SCAN+rVV10 relaxed it, with its middle held. A reconstruction may have been missed.", "The remaining notes are on the crystal's structure and ground state.", "The ground state's two gaps alone don't show whether spin–orbit coupling has inverted the bands.", "Without spin–orbit coupling, the gap in r²SCAN+rVV10 of a compound of Pb, Bi or Po can be far wider than the real one, as it is in PbTe and Bi₂Te₃.", "With spin–orbit coupling a gap in r²SCAN+rVV10 is usually too narrow, unless the bands are inverted, so it needn't be nearer the real one than the gap without."], "caution": "Some of these results are doubtful; see the notes after them.", "values": {"mean_surface_energy_J_per_m2": 0.5, "ionisation_energy_eV": null, "electron_affinity_eV": null, "mean_tensile_surface_stress_averaged_over_directions_N_per_m": 0.0, "outer_atoms_move_out_from_slab_middle_A": [{"Bi": -0.07}, {"S": 0.17}]}, "structure": {"cell": {"a": 17.387, "b": 4.026, "c": 11.217, "beta": 95.25}, "sites": [["Bi", "4i", 0.1507, 0, 0.467], ["Bi", "4i", 0.1637, 0, 0.0784], ["Bi", "4i", 0.4804, 0, 0.202], ["S", "2a", 0, 0, 0], ["S", "4i", 0.0321, 0, 0.6459], ["S", "4i", 0.2947, 0, 0.3913], ["S", "4i", 0.3234, 0, 0.0865], ["S", "4i", 0.3633, 0, 0.7447]], "relaxed_in": "r²SCAN+rVV10", "starting_structure": "a calculated one from the Alexandria database", "slab": {"atoms": 30, "thickness_A": 22.3, "surface_cell": {"a": 4.03, "b": 8.92, "gamma": 103.0}}}, "ground_state": {"method": "r²SCAN+rVV10", "program": "dft", "energy_above_hull_meV_per_atom": 32, "magnetic_order": "none"}, "notes_on_the_results": {"notes": ["Once relaxed, the slab seems to have an electric field inside, which tilts its levels from one face to the other. So its levels are unreliable, and aren't given as values.", "The values leave out spin–orbit coupling, which takes the crystal's gap from 0.89 to 0.39 eV, and can move both band edges. If it inverts the bands, the real face may have states that cross the gap.", "Another cut of this face, which the learned potential puts about as low or lower, wasn't calculated to the end or failed a check.", "The remaining notes are on the crystal's structure and ground state.", "The crystal lies 32 meV per atom above another structure of this formula, a measured one (COD 9003474) in space group Pnma."]}, "run_times": {"this_property": ["The learned potential PET-OMat, first guess at the structure, which DFT may not use (15 atoms): 9 s on 4 vCPUs (AMD EPYC).", "The learned potential PET-OMat, screening and relaxations of candidate slabs, 3 runs (at most 128 atoms): from 46 s (1 face) to 6.3 min (15 faces) on 16 vCPUs (AMD EPYC), summing to 9.2 min.", "r²SCAN+rVV10 relaxation in a fixed cell, 9 runs (cell with vacuum): from 11 s (15 atoms, 8 k-points, 6 steps) to 49 s (45 atoms, 8 k-points, 7 steps) on 16 vCPUs (AMD EPYC), summing to 4.6 min.", "r²SCAN+rVV10 single point, 16 runs: from 11 s (15 atoms, 28 k-points, cell with vacuum) to 2.2 min (30 atoms, 98 k-points, cell with vacuum) on 16 vCPUs (AMD EPYC), summing to 6.9 min.", "r²SCAN+rVV10 single point, 6 runs: from 15 s (15 atoms, 30 k-points) to 33 s (30 atoms, 6 k-points, cell with vacuum) on 4 vCPUs (AMD EPYC), summing to 2.4 min.", "r²SCAN+rVV10 single point with band energies, 5 runs: from 8 s (15 atoms, 60 k-points, bands at 1 k-point) to 58 s (30 atoms, 28 k-points, bands at 35 k-points, cell with vacuum) on 16 vCPUs (AMD EPYC), summing to 3.4 min.", "r²SCAN+rVV10 single point with band energies (15 atoms, 25 k-points, bands at 1 k-point): 22 s on 4 vCPUs (AMD EPYC).", "HSE06 single point with band energies (15 atoms, 60 k-points, bands at 3 k-points): 34 s on 32 vCPUs (AMD EPYC).", "HSE06 single point, 3 runs (cell with vacuum): from 42 s (15 atoms, 8 k-points) to 57 s (30 atoms, 6 k-points) on 16 vCPUs (AMD EPYC), summing to 2.5 min.", "Together these used 7.6 vCPU-hours.", "These runs were for 6 cuts of its faces together."]}}